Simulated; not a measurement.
{"formula": "SrCuAlTe3", "space_group": "P2_1/m", "property": "orbital make-up of the electronic states", "method": {"name": "r²SCAN+rVV10, with Löwdin's projections of the states", "program": "our DFT code", "known_error": "In our tests on 61 crystals, our DFT code and VASP agreed within 0.05 eV on a centre and 1 point on a share nine times in ten, but another choice of orbitals often changes a share by 10 to 60% of itself, and typically moves a centre by 0.1 eV, or by 0.3 for an early metal's d and 0.7 for a metal's p."}, "notes": ["Our DFT code projects the states on free atoms' orbitals, made orthogonal by Löwdin's method, and our own script averages over energy, so counts and shares are approximate.", "A shell's centre is the mean energy of the middle 80% of its filled states, over all its element's atoms, and its marks are the means around their 10% and 90% points. Its count includes its share of the bonds, so a formally empty shell has one too.", "Energies are from the valence-band top, and states are counted down to −12 eV, or −17 for Al 3p, Te 5s and Te 5p. A shell may have gaps between its marks, so its centre is a mean and needn't be a level. Weight in a distant band can pull a mark far out, and the centre too.", "The shares of the highest filled and the lowest empty state are means over any states that are degenerate with them. Those within 0.3 eV can differ, since a flatter band nearby can outweigh that state.", "The empty d shell of Sr is projected on for the shares, and not for the counts.", "The d shell of Sr is wide enough to take in part of the neighbours' states, so its weight in the filled states can be too high.", "These states are calculated without spin–orbit coupling, which would split Te 5p.", "The remaining notes are on the crystal's structure and ground state.", "r²SCAN+rVV10 puts Cu's and Ag's filled d levels too high, so such a compound's gap is typically 0.6 to 1.1 eV too narrow, and can close."], "caution": "Some of these results are doubtful; see the notes after them.", "structure": {"cell": {"a": 8.704, "b": 4.194, "c": 9.283, "beta": 104.35}, "sites": [["Sr", "2e", 0.1834, 0.25, 0.2542], ["Cu", "2e", 0.061, 0.25, 0.5691], ["Al", "2e", 0.6647, 0.25, 0.1498], ["Te", "2e", 0.1201, 0.25, 0.8664], ["Te", "2e", 0.5583, 0.25, 0.8473], ["Te", "2e", 0.7553, 0.25, 0.4566]], "relaxed_in": "r²SCAN+rVV10", "starting_structure": "a calculated one from the Open Quantum Materials Database"}, "values": {"filled_shells": {"Cu 3d": {"electrons_per_atom": 9.8, "centre_eV": -2.71, "lower_mark_eV": -3.9, "upper_mark_eV": -1.5}, "Al 3p": {"electrons_per_atom": 1.9, "centre_eV": null, "lower_mark_eV": null, "upper_mark_eV": -2.3}, "Te 5s": {"electrons_per_atom": 1.7, "centre_eV": -11.6, "lower_mark_eV": -12.5, "upper_mark_eV": -8.2}, "Te 5p": {"electrons_per_atom": 4.8, "centre_eV": -3.05, "lower_mark_eV": -5.5, "upper_mark_eV": -1.2}}, "shares_within_0.3_eV_of_the_valence_band_top_percent": {"Te 5p": 66, "Cu 3d": 27, "Sr 4d": 5, "the rest": 3}, "shares_within_0.3_eV_of_the_conduction_band_bottom_percent": {"Te 5p": 31, "Sr 4d": 15, "Cu 3d": 2, "Te 5s": 2, "Al 3p": 1, "the rest": 50}, "shares_of_the_highest_filled_state_percent": {"Te 5p": 70, "Cu 3d": 24, "Sr 4d": 4, "the rest": 1}, "shares_of_the_lowest_empty_state_percent": {"Te 5p": 28, "Sr 4d": 20, "Cu 3d": 3, "Te 5s": 2, "Al 3p": 1, "the rest": 46}}, "ground_state": {"method": "r²SCAN+rVV10", "program": "our DFT code", "energy_above_hull_meV_per_atom": 93, "magnetic_order": "none"}, "notes_on_the_results": {"notes": ["Part of Al 3p lies far down, among the s bands, which pull its lower mark down to −11.9 eV, and can pull its centre too, which comes out at −6.07 eV, so neither is given as a value.", "The rest of the states lies in shells that aren't named, such as most elements' outer s, or in no orbital, as between the atoms. At the conduction-band bottom it is so large that the named shells are a poor description. Most metals' empty p shells aren't projected on, so their neighbours' counts and shares take in part of that weight."]}, "run_times": {"this_property": ["Our DFT code, r²SCAN+rVV10 single point with density of states, 2 runs (12 atoms, 112 k-points, 637-point k-mesh for the density of states): 39 to 43 s each on 16 vCPUs (AMD EPYC).", "Of these, the runs added for the analysis of the shells (methods run: r²SCAN+rVV10) used 11 vCPU-minutes.", "Of these, the runs added for the analysis of the band edges (methods run: r²SCAN+rVV10) used 10 vCPU-minutes.", "A calculation may also rest on runs that weren't added for it."]}}